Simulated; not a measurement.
{"series": "The residual resistivity of amorphous Ti–B–N with about 25 at.% N", "what_changes": "the share of B, in place of Ti", "about": "These values are gathered from the members' own records, and the series may have further members that aren't given here. A pair of members is compared in the methods that have both. The methods disagree on it if two put it in opposite orders, each by more than any stated margin, and it's otherwise too close to tell if one is within that margin. Signs are counted likewise. A percentage is null where the mean size is within the margin. Agreement between methods doesn't show that they're right.", "quantities": [{"quantity": "the residual resistivity, in µΩ·cm", "methods_and_checks": ["The Kubo–Greenwood formula on plane-wave DFT in VASP, with our own extrapolation from an added scattering rate η to none, in three glasses of about 140 atoms that a learned potential quenched, with their atoms at rest after relaxations by a learned potential and then PBEsol. The cells' scatter leaves a value unsure by several per cent or more, in all the methods alike, so close members' order is unsure. We haven't tested the size of the glass's cell, or the speed of its quench. This method missed its lab check on glasses. r²SCAN (or PBEsol, for one with moments) was off by a factor of 1.5 on average, where our limit for passing is 1.35, against the measured resistivities of 14 amorphous alloys of transition metals with Si, Al or N. It was too low for 12 of them, and sevenfold too low for the richest in Si. It also put two of Ti with Si in the wrong order, among three pairs that differ only in composition. All were of two elements, only one had N, and none had Cu, Ru, Rh, Ir, B, C, O or two transition metals."], "members": [{"member": "15.0 at.% B", "note": "Up to 8 of a cell's light atoms ended within 1.6 Å of another, and so are bonded to each other.", "r²SCAN": 233.0, "PBEsol": 216.0, "LDA": 213.0}, {"member": "30.0 at.% B", "note": "Up to 24 of a cell's light atoms ended within 1.6 Å of another, and so are bonded to each other.", "r²SCAN": 235.0, "PBEsol": 222.0, "LDA": 221.0}], "agreement": {"margin": 10.0, "all methods": {"on_each_member's_sign": {"agree": 2, "disagree": 0}, "on_each_pair's_order": {"agree": 0, "disagree": 0, "too_close_to_tell": 1}}, "PBEsol against r²SCAN": {"on_each_member's_sign": {"agree": 2, "disagree": 0}, "on_each_pair's_order": {"agree": 0, "disagree": 0, "too_close_to_tell": 1}, "mean_difference": -15.0, "mean_absolute_difference_as_percent_of_the_mean_size": 6.4, "mean_absolute_difference_in_changes_between_members_as_percent_of_their_mean_size": null}, "LDA against r²SCAN": {"on_each_member's_sign": {"agree": 2, "disagree": 0}, "on_each_pair's_order": {"agree": 0, "disagree": 0, "too_close_to_tell": 1}, "mean_difference": -17.0, "mean_absolute_difference_as_percent_of_the_mean_size": 7.3, "mean_absolute_difference_in_changes_between_members_as_percent_of_their_mean_size": null}}}]}